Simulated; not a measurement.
{"formula": "ScZrPt2", "space_group": "Cmcm", "property": "Bader charges", "method": {"name": "r²SCAN, with Bader's analysis of the density", "program": "our DFT code", "known_error": "In our tests on over 100 crystals, our DFT code's and VASP's mean charges of an element differed by 0.01 e in the median, and by about 0.3 e at most, in perchlorates, where our DFT code's match a calculation with all the electrons."}, "notes": ["Sites are numbered by element in the order of the structure's list, and are given only where an element's atoms differ by 0.05 e or more.", "A Bader charge is not an oxidation state: in a salt it's usually smaller, and in an alloy it also counts how the atoms share the space.", "Our own script averages the atoms' charges, and gives any maximum of the density on a bond between two like atoms of a non-metal or metalloid to those atoms.", "Electrons between the atoms, as in an electride, count as an atom's unless the density has a maximum there.", "The values leave out spin–orbit coupling."], "structure": {"cell": {"a": 3.526, "b": 19.331, "c": 4.317}, "sites": [["Sc", "4c", 0, 0.0582, 0.25], ["Zr", "4c", 0, 0.8077, 0.25], ["Pt", "4c", 0, 0.4401, 0.25], ["Pt", "4c", 0, 0.6676, 0.25]], "relaxed_in": "r²SCAN", "starting_structure": "a calculated one from the Alexandria database"}, "values": {"mean_charges_e": {"Sc": 1.67, "Zr": 1.82, "Pt": -1.74}, "charges_of_unlike_sites_e": {"Pt1": -1.58, "Pt2": -1.91}, "mean_basin_volumes_Å3": {"Sc": 9.8, "Zr": 13.7, "Pt": 25.1}}, "ground_state": {"method": "r²SCAN", "program": "our DFT code", "energy_above_hull_meV_per_atom": 30, "magnetic_order": "none"}, "run_times": {"this_property": ["Our DFT code, r²SCAN single point with Bader charges (8 atoms, 640 k-points): 21 s on 4 vCPUs (AMD EPYC)."]}}